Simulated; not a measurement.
{"material": "amorphous SiO₂/largely crystalline HfO₂ with an oxide layer of 50% Ge and 50% Ti", "family": "dipole layers between amorphous silica and largely crystalline hafnia", "design": {"dopant": "Ge", "codopant": "Ti", "share": 50}, "added_cations_1e14_per_cm2": {"Ge": 3.63, "Ti": 3.63}, "method": "Learned potentials made this structure. NEP89 quenched the two films, and PET-MAD relaxed them, and then, with every mass set to 25 u, melted the middle of the stack at 5000 K, held it at 3200 K for 4.5 ps, cooled it to 1400 K in 9 ps and then to 100 K, and relaxed it. r²SCAN at 500 eV (PAW, Γ point, dipole correction) then relaxed it for up to 12 steps, towards 0.12 eV/Å. Atoms tagged 0 stayed where the potentials put them, and those tagged 2 moved as one body. The undoped stacks' and crystalline oxides' values were calculated beforehand in the DFT code, with the same PAW files. A threshold shift is the vacuum step of a blank, which is the same stack with a layer of HfO₂, less this stack's.", "check_against_measurements": "This method missed its check: for six elements, differences between mean shifts were 0.32 V off, where 0.25 was allowed and predicting no change gives 0.44. That supports a large change's direction, and not its size. The other quantities are unchecked. No measured shift was compared for Ge. Measured with Ti alone, in other stacks: about +0.25 V for 1 nm of its oxide (Maeng et al., Applied Physics Letters 96, 082905, 2010).", "limits": "There is no silicon channel, gate metal or fixed charge, and the layer was put at the interface by hand. The potentials have no explicit long-range electrostatics. PET-MAD's energies favour large dipoles more than r²SCAN's do, so it probably exaggerates differences between layers. The slab's free faces can set its gap. The melt's height is fixed by an assumed volume for each oxide, which the added thickness mostly repeats.", "note": "This is one small glass. Its step scatters from glass to glass by 0.6 to 1.2 V, depending on the layer, so only the mean of many is a prediction. A state's shares are as the DFT code divides it among the atoms, and another division would give other shares.", "zero_of_the_shifts": "The blank only adds HfO₂ to HfO₂, which should shift nothing, yet its vacuum step lies 0.26 ± 0.05 V from that of the stack with no layer, for an unknown cause. So the zero of these shifts is unsure by about that much, and those from the blank were mostly more negative than the measured ones. This layer's mean shift is negative from the blank and positive from the stack with no layer, so the calculation doesn't show which way it moves a threshold.", "threshold_shift_of_all_cells_V": {"mean": -0.12, "standard_error": 0.07, "cells": 124, "mean_from_the_stack_with_no_layer": 0.134}, "r2SCAN": {"vacuum_step_hafnia_less_silica_eV": -1.145, "slab_gap_eV": 3.17, "highest_filled_state_shares": {"Si": 0.0, "O": 0.95, "Hf": 0.05, "Ge": 0.0, "Ti": 0.0}, "lowest_empty_state_shares": {"Si": 0.0, "O": 0.2, "Hf": 0.03, "Ge": 0.01, "Ti": 0.77}, "threshold_shift_V": -0.383, "largest_force_left_eV_per_angstrom": 0.071, "dopants": {"Ge": {"effective_coordination_number": 3.98, "oxygen_bond_angstrom": 1.751, "share_of_its_oxygens_on_Si": 0.07, "share_of_its_oxygens_on_Hf": 0.73}, "Ti": {"effective_coordination_number": 4.55, "oxygen_bond_angstrom": 1.88, "share_of_its_oxygens_on_Si": 0.25, "share_of_its_oxygens_on_Hf": 0.62}}, "Si_O_Si_bridges": 45, "oxygens_on_one_Si": 6, "O_O_bonds": 0}, "structure_from_the_learned_potentials": {"cell_angstrom": [10.5, 10.5, 29.0], "elements": "Si O O O O O O O O O Si O Si O O Si Si Si O O O O Si O O O O O Si O O Si O O O Si Si O O O O O O O O Si O Si O O Si Si Si O Si Si Si Si O O Si O O Si O O O Si O O Si O O O Hf Hf Hf O O Hf Hf O O O O Hf O O O Hf O O Hf O O O Hf O O Hf Hf Hf O Hf O O O O Hf O Hf O O O Hf Hf O O O O Hf O Hf O Hf O O O O Hf O O O O O O O Hf O O O O Hf Hf O Ge O O O O Ge O Ti Ti Ge O O O Ge Ti O O O O Ti O O O", "tags": "101111111000101100001001001001001111110001001000101111111000110011000111211211111111222211121212121221211221222221112122212122121222112111211222111111111111111111111111", "positions_angstrom": [[6.6, 4.2, 11.41], [1.604, 3.578, 8.567], [8.791, 1.635, 9.708], [0.899, 2.256, 10.629], [7.286, 5.575, 11.962], [8.176, 9.594, 9.656], [7.152, 0.449, 11.587], [6.216, 4.515, 9.841], [5.626, 9.172, 10.314], [5.848, 6.997, 8.93], [1.526, 3.075, 7.034], [8.261, 9.441, 5.303], [8.312, 1.562, 11.275], [1.726, 1.472, 6.969], [9.679, 6.74, 11.793], [0.413, 6.456, 10.766], [8.939, 3.014, 5.949], [4.393, 4.19, 6.976], [9.164, 0.213, 7.426], [5.529, 4.785, 5.918], [3.775, 0.222, 10.954], [5.599, 0.946, 6.131], [9.341, 0.075, 5.808], [10.293, 4.43, 14.296], [7.541, 5.536, 7.487], [2.897, 3.779, 6.37], [4.086, 0.225, 13.752], [0.413, 10.182, 5.546], [8.28, 0.438, 8.746], [1.696, 6.579, 11.704], [4.138, 5.215, 8.209], [7.196, 8.347, 5.935], [0.32, 4.912, 10.286], [7.5, 8.227, 11.801], [0.78, 10.117, 10.258], [0.643, 0.841, 11.331], [1.428, 8.937, 9.333], [5.145, 3.902, 12.08], [1.435, 9.415, 7.786], [3.192, 10.084, 5.898], [8.231, 4.339, 5.246], [9.659, 0.989, 11.969], [5.116, 2.912, 7.672], [6.744, 0.899, 8.461], [8.293, 6.706, 9.734], [7.1, 5.345, 5.928], [7.702, 2.66, 6.973], [7.386, 6.855, 8.431], [2.994, 8.656, 9.684], [7.171, 6.848, 5.247], [1.391, 3.696, 10.152], [5.097, 5.658, 9.426], [3.183, 10.353, 12.451], [7.673, 3.004, 11.664], [4.238, 9.702, 9.715], [8.134, 6.807, 11.355], [7.09, 9.491, 10.875], [1.708, 10.411, 6.53], [7.702, 8.119, 7.464], [9.097, 1.572, 5.157], [3.954, 0.035, 15.381], [4.999, 9.592, 16.174], [4.488, 10.1, 8.127], [6.295, 1.896, 7.27], [0.59, 7.558, 9.568], [1.712, 0.56, 12.526], [5.653, 8.899, 5.953], [4.717, 10.113, 6.518], [10.487, 3.394, 6.46], [2.69, 3.983, 11.085], [3.835, 4.846, 11.822], [4.278, 6.004, 10.765], [4.804, 6.132, 23.843], [8.395, 6.392, 15.141], [5.307, 6.128, 18.568], [6.242, 9.635, 22.316], [0.187, 2.94, 18.43], [0.614, 0.679, 18.136], [9.386, 7.906, 18.259], [7.743, 0.823, 19.642], [2.653, 7.93, 19.716], [1.596, 7.844, 17.955], [6.544, 2.774, 20.157], [6.53, 6.097, 20.21], [2.362, 6.134, 23.791], [0.992, 2.634, 22.311], [10.054, 9.634, 23.842], [5.128, 0.885, 22.025], [4.57, 4.032, 18.504], [0.606, 0.746, 15.791], [1.339, 9.559, 20.195], [10.376, 7.884, 22.028], [7.946, 7.896, 19.766], [5.129, 7.883, 22.029], [6.95, 4.853, 17.947], [10.378, 4.385, 22.027], [5.362, 9.434, 18.131], [2.362, 2.635, 23.784], [9.051, 6.148, 20.012], [8.908, 4.383, 23.42], [6.245, 2.634, 22.321], [7.998, 4.451, 19.627], [10.054, 6.134, 23.842], [0.072, 6.238, 18.533], [9.054, 9.738, 19.966], [5.128, 4.383, 22.028], [2.403, 0.882, 21.829], [1.436, 4.611, 18.412], [0.993, 6.135, 22.316], [2.362, 9.638, 23.789], [3.656, 4.382, 23.417], [7.613, 2.637, 23.798], [7.656, 4.38, 21.836], [4.307, 1.504, 16.067], [2.826, 4.18, 19.744], [7.03, 5.172, 15.882], [7.655, 0.889, 21.836], [8.98, 2.499, 19.537], [7.655, 7.884, 21.835], [4.803, 9.633, 23.84], [3.656, 0.882, 23.414], [1.238, 2.637, 20.205], [6.242, 6.133, 22.318], [3.782, 2.264, 20.11], [3.657, 7.882, 23.418], [7.612, 9.637, 23.789], [5.951, 1.075, 18.371], [2.406, 4.386, 21.83], [6.48, 9.627, 20.1], [8.907, 7.883, 23.418], [10.056, 2.633, 23.84], [10.376, 0.883, 22.024], [9.474, 4.55, 18.164], [3.693, 5.998, 19.885], [4.803, 2.631, 23.843], [3.683, 10.035, 19.17], [8.423, 0.2, 17.772], [2.25, 0.799, 19.62], [7.613, 6.135, 23.791], [2.419, 2.332, 17.906], [1.199, 6.465, 20.19], [2.405, 7.884, 21.834], [0.993, 9.634, 22.314], [8.908, 0.884, 23.419], [10.348, 2.585, 16.526], [2.989, 2.632, 16.254], [9.73, 1.375, 14.487], [2.94, 8.75, 12.646], [0.587, 7.365, 14.136], [5.663, 4.921, 14.481], [10.078, 6.089, 14.89], [5.251, 6.183, 16.52], [4.15, 5.61, 15.145], [2.283, 7.217, 13.273], [5.17, 2.468, 19.074], [4.184, 7.823, 18.372], [2.408, 9.946, 15.71], [7.862, 3.442, 15.416], [9.472, 3.015, 15.02], [1.478, 8.069, 16.146], [0.417, 6.386, 16.414], [0.039, 9.305, 16.275], [6.661, 7.826, 18.226], [2.934, 7.214, 15.157], [9.826, 9.723, 18.199], [3.423, 5.592, 13.228], [3.23, 4.31, 15.951], [1.925, 2.01, 15.043]]}, "structure_after_r2SCAN": {"cell_angstrom": [10.5, 10.5, 29.0], "elements": "Si O O O O O O O O O Si O Si O O Si Si Si O O O O Si O O O O O Si O O Si O O O Si Si O O O O O O O O Si O Si O O Si Si Si O Si Si Si Si O O Si O O Si O O O Si O O Si O O O Hf Hf Hf O O Hf Hf O O O O Hf O O O Hf O O Hf O O O Hf O O Hf Hf Hf O Hf O O O O Hf O Hf O O O Hf Hf O O O O Hf O Hf O Hf O O O O Hf O O O O O O O Hf O O O O Hf Hf O Ge O O O O Ge O Ti Ti Ge O O O Ge Ti O O O O Ti O O O", "tags": "101111111000101100001001001001001111110001001000101111111000110011000111211211111111222211121212121221211221222221112122212122121222112111211222111111111111111111111111", "positions_angstrom": [[6.634, 4.211, 11.427], [1.604, 3.578, 8.567], [8.806, 1.607, 9.733], [0.869, 2.433, 10.724], [7.434, 5.539, 11.919], [8.165, 9.587, 9.644], [7.213, 0.413, 11.632], [6.192, 4.502, 9.864], [5.618, 9.209, 10.354], [5.848, 6.997, 8.93], [1.526, 3.075, 7.034], [8.261, 9.441, 5.303], [8.348, 1.543, 11.309], [1.726, 1.472, 6.969], [9.75, 6.843, 11.8], [0.513, 6.608, 10.801], [8.939, 3.014, 5.949], [4.393, 4.19, 6.976], [9.164, 0.213, 7.426], [5.529, 4.785, 5.918], [3.876, 0.486, 10.815], [5.599, 0.946, 6.131], [9.341, 0.075, 5.808], [10.733, 5.11, 14.28], [7.541, 5.536, 7.487], [2.897, 3.779, 6.37], [4.369, 0.64, 13.564], [0.413, 10.182, 5.546], [8.28, 0.438, 8.746], [1.805, 6.823, 11.708], [4.138, 5.215, 8.209], [7.196, 8.347, 5.935], [0.463, 5.08, 10.278], [7.5, 8.198, 11.784], [0.856, 10.292, 10.256], [0.705, 0.977, 11.369], [1.454, 9.062, 9.363], [5.194, 4.038, 12.181], [1.435, 9.415, 7.786], [3.192, 10.084, 5.898], [8.231, 4.339, 5.246], [9.71, 0.997, 12.009], [5.116, 2.912, 7.672], [6.744, 0.899, 8.461], [8.328, 6.715, 9.711], [7.1, 5.345, 5.928], [7.702, 2.66, 6.973], [7.386, 6.855, 8.431], [3.006, 8.785, 9.749], [7.171, 6.848, 5.247], [1.46, 3.808, 10.165], [5.102, 5.66, 9.427], [3.388, 10.661, 12.356], [7.655, 2.969, 11.664], [4.272, 9.798, 9.719], [8.208, 6.818, 11.332], [7.106, 9.48, 10.884], [1.708, 10.411, 6.53], [7.702, 8.119, 7.464], [9.097, 1.572, 5.157], [4.38, 0.567, 15.212], [5.449, 10.173, 16.028], [4.488, 10.1, 8.127], [6.295, 1.896, 7.27], [0.591, 7.712, 9.606], [1.859, 0.742, 12.514], [5.653, 8.899, 5.953], [4.717, 10.113, 6.518], [10.487, 3.394, 6.46], [2.754, 4.083, 11.132], [3.886, 4.981, 11.877], [4.311, 6.079, 10.756], [5.348, 6.863, 23.741], [8.758, 7.065, 15.05], [5.816, 6.854, 18.468], [6.787, 10.366, 22.214], [0.696, 3.632, 18.319], [1.145, 1.38, 18.017], [9.928, 8.635, 18.224], [8.259, 1.556, 19.538], [3.158, 8.639, 19.609], [2.12, 8.508, 17.833], [7.064, 3.492, 20.052], [7.061, 6.838, 20.105], [2.907, 6.865, 23.69], [1.537, 3.365, 22.209], [10.599, 10.364, 23.74], [5.672, 1.616, 21.923], [5.095, 4.758, 18.423], [0.995, 1.388, 15.639], [1.864, 10.275, 20.076], [10.921, 8.615, 21.926], [8.449, 8.61, 19.66], [5.673, 8.614, 21.927], [7.462, 5.588, 17.84], [10.923, 5.116, 21.925], [5.892, 10.159, 17.989], [2.907, 3.365, 23.682], [9.57, 6.852, 19.911], [9.453, 5.113, 23.318], [6.79, 3.364, 22.219], [8.515, 5.169, 19.517], [10.599, 6.864, 23.74], [0.577, 6.926, 18.446], [9.579, 10.486, 19.915], [5.672, 5.113, 21.926], [2.948, 1.612, 21.727], [1.949, 5.297, 18.296], [1.538, 6.865, 22.214], [2.907, 10.368, 23.687], [4.2, 5.112, 23.315], [8.158, 3.367, 23.696], [8.2, 5.11, 21.734], [4.771, 2.061, 15.806], [3.343, 4.91, 19.639], [7.405, 5.839, 15.762], [8.2, 1.62, 21.734], [9.506, 3.214, 19.454], [8.199, 8.614, 21.733], [5.348, 10.364, 23.738], [4.201, 1.613, 23.312], [1.764, 3.359, 20.092], [6.787, 6.863, 22.216], [4.312, 3.005, 20.04], [4.202, 8.613, 23.316], [8.157, 10.368, 23.687], [6.463, 1.81, 18.242], [2.95, 5.116, 21.728], [7.009, 10.347, 19.98], [9.452, 8.614, 23.317], [10.601, 3.363, 23.738], [10.921, 1.614, 21.922], [9.99, 5.239, 18.068], [4.214, 6.72, 19.784], [5.348, 3.362, 23.741], [4.224, 10.806, 19.016], [8.956, 0.898, 17.707], [2.796, 1.524, 19.512], [8.158, 6.866, 23.689], [2.994, 2.976, 17.814], [1.737, 7.161, 20.089], [2.95, 8.614, 21.732], [1.537, 10.365, 22.213], [9.453, 1.614, 23.317], [10.726, 3.188, 16.444], [3.483, 3.186, 16.13], [10.187, 2.106, 14.3], [3.294, 9.046, 12.527], [0.92, 8.002, 14.01], [6.046, 5.619, 14.334], [10.439, 6.763, 14.826], [5.639, 6.827, 16.432], [4.531, 6.207, 15.067], [2.553, 7.564, 13.169], [5.681, 3.19, 18.975], [4.722, 8.57, 18.321], [2.84, 10.539, 15.613], [8.277, 4.12, 15.35], [9.886, 3.695, 14.944], [1.907, 8.739, 16.038], [0.797, 7.087, 16.332], [0.485, 9.965, 16.183], [7.184, 8.548, 18.098], [3.28, 7.744, 15.015], [10.374, 10.445, 18.198], [3.563, 5.855, 13.233], [3.737, 4.872, 15.926], [2.346, 2.64, 14.952]]}, "run_times": ["melt and quench of 2 cells with the learned potential PET-MAD, 64 runs (168 atoms): 2,103 to 5,665 s each on 4 vCPUs (AMD EPYC, Intel Xeon).", "r²SCAN relaxation, 126 runs (168 atoms): 106 to 608 s each on 16 vCPUs (AMD EPYC, Intel Xeon).", "HSE06 single point, 4 runs (168 atoms): 455 to 755 s each on 16 vCPUs (AMD EPYC)."]}